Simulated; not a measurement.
{"formula": "CrTa2S6", "space_group": "C2/m", "property": "effective masses", "method": {"name": "r²SCAN+rVV10 without spin–orbit coupling or phonons, as the bare bands' conductivity masses, averaged over each edge's carriers at 300 K", "program": "The DFT code and BoltzTraP2 26.3.1", "known_error": "We have no test on magnets, whose masses depend strongly on the functional."}, "notes": ["A carrier's mass is the harmonic mean over directions.", "The distance to the next band is the least at one k-point, among the states within 0.1 eV of the edge.", "The moments are held in their order, which a real crystal may have lost at 300 K. Another order, even of nearly the same energy, can halve or double a heavy mass.", "The remaining notes are on the crystal's structure and ground state.", "r²SCAN+rVV10 can choose the wrong magnetic order, or give one to a crystal that really has none."], "caution": "Some of these results are doubtful; see the notes after them.", "structure": {"cell": {"a": 11.996, "b": 3.268, "c": 10.043, "beta": 115.94}, "sites": [["Cr", "2a", 0, 0, 0], ["Ta", "4i", 0.3133, 0, 0.7044], ["S", "4i", 0.0138, 0, 0.2407], ["S", "4i", 0.2165, 0, 0.1268], ["S", "4i", 0.3397, 0, 0.4605]], "relaxed_in": "r²SCAN+rVV10", "starting_structure": "a calculated one from the Alexandria database"}, "values": {"electron_mass_mₑ": 1.2, "electron_masses_by_direction_mₑ": {"along b": 0.56, "at 13° from [101]": 1.5, "at 2° from [10−1]": 16}, "electron_mass_within_layers_mₑ": 0.83, "electron_density_of_states_mass_mₑ": 3.7, "effective_density_of_conduction_states_at_300_K_per_cm3": 1.8e+20, "distance_to_the_next_conduction_band_of_its_spin_eV": 0.25, "hole_mass_mₑ": 0.38, "hole_masses_by_direction_mₑ": {"along b": 0.13, "at 4° from a": 12, "at 4° from the normal to the ab plane": 47}, "hole_mass_within_layers_mₑ": 0.26, "hole_density_of_states_mass_mₑ": 2.5, "effective_density_of_valence_states_at_300_K_per_cm3": 9.9e+19, "distance_to_the_next_valence_band_of_its_spin_eV": 0.53}, "ground_state": {"method": "r²SCAN+rVV10", "program": "dft", "energy_above_hull_meV_per_atom": 95, "magnetic_order": "antiferromagnetic"}, "notes_on_the_results": {"notes": ["The gap of these bands, 0.13 eV, is well under HSE06's, 0.46, but HSE06 can overstate the gaps of such compounds, so either may be the nearer.", "The real crystal may be a metal, without these band edges.", "The magnetic cell is twice as large as the crystal's primitive cell. That folds the bands, so the next band can be the same one, brought from another wavevector.", "The remaining notes are on the crystal's structure and ground state.", "Another structure of this formula, one from Alexandria in space group C2/m too but with its atoms arranged differently, lies 84 meV per atom below the crystal.", "Calculated moments can open a gap as narrow as this crystal's in one that is really a metal, as r²SCAN's do in TaSe₂, though a real gap may also be wider."]}, "run_times": {"this_property": ["r²SCAN+rVV10 single point with band energies, 6 runs (18 atoms, 120 k-points, spin-polarised): from 15 s (bands at 1 k-point) to 2.1 min (bands at 320 k-points) on 16 vCPUs, summing to 6.4 min.", "BoltzTraP2, band interpolation and Boltzmann transport (18 atoms, 8 bands, 595 irreducible k-points): 6 s on 4 vCPUs (AMD EPYC).", "Together these used 1.7 vCPU-hours."]}}